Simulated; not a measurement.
{"material": "amorphous Fe₇₆B₁₆Ta₈", "nominal_atomic_percent": {"B": 16.0, "Fe": 76.0, "Ta": 8.0}, "how_its_cells_were_made": "The learned potential PET-OMat-S 1.0 cooled 4 melts of about 100 atoms (starting temperature 3400 to 4200 K) at 95 to 120 K/ps, with its pressure corrected to DFT's, to 45% of their starting temperature, and then to 300 K in a few ps. VASP, in r²SCAN at one k-point, with collinear spin from a ferromagnetic start, then relaxed each glass's atoms and volume at 0 K. So fast a quench leaves more disorder than a real glass has, and the composition may really crystallise or unmix.", "cell": "Number 3 of 4. One cell's values scatter about the glass's.", "atoms_in_the_cell": {"B": 16, "Fe": 76, "Ta": 8}, "structure": {"method": "A learned potential's quench, relaxed in r²SCAN by VASP.", "cubic_cell_side_angstrom": 10.43, "positions_angstrom": {"B": [[7.64, 10.09, 6.42], [7.46, 4.17, 9.08], [6.62, 5.13, 4.98], [9.54, 1.93, 8.51], [0.08, 9.91, 4.04], [1.42, 6.9, 7.17], [8.1, 2.61, 9.54], [8.4, 5.6, 8.82], [9.73, 8.42, 8.02], [0.68, 2.64, 2.05], [9.42, 3.23, 2.2], [0.59, 7.34, 8.73], [3.13, 0.04, 3.3], [0.47, 0.04, 5.74], [6.73, 10.36, 0.81], [10.01, 0.36, 0.66]], "Fe": [[0.72, 9.36, 1.92], [6.52, 6.01, 9.63], [8.23, 6.55, 5.27], [5.65, 3.46, 8.54], [4.3, 4.57, 10.02], [0.12, 3.37, 4.06], [4.88, 9.77, 10.2], [1.91, 8.99, 4.23], [1.37, 1.16, 4.12], [3.25, 8.61, 2.1], [5.23, 8.15, 8.25], [2.22, 1.13, 1.66], [5.34, 5.58, 1.71], [8.49, 0.46, 9.63], [9.56, 6.42, 7.3], [2.93, 5.45, 1.64], [1.9, 1.22, 6.91], [6.07, 1.56, 10.05], [9.25, 8.36, 3.4], [7.1, 5.16, 7.16], [3.61, 10.14, 8.01], [0.81, 7.08, 5.18], [0.59, 4.76, 1.7], [6.27, 0.73, 4.85], [9.63, 5.65, 3.49], [6.24, 2.25, 2.63], [1.2, 9.14, 7.2], [3.62, 1.63, 9.56], [3.05, 5.58, 6.1], [6.49, 10.4, 8.24], [8.9, 7.32, 9.64], [1.29, 7.1, 2.79], [4.98, 4.29, 6.21], [3.62, 6.88, 3.82], [4.62, 4.58, 3.84], [2.65, 3.1, 5.44], [7.52, 4.4, 2.99], [1.87, 5.16, 4.03], [2.37, 3.25, 2.93], [8.34, 2.26, 3.9], [4.74, 0.36, 1.9], [8.61, 9.29, 1.14], [8.91, 0.34, 4.94], [9.56, 0.04, 7.5], [9.54, 8.68, 5.88], [7.59, 8.1, 7.47], [7.48, 6.66, 1.39], [8.06, 1.73, 1.22], [2.59, 9.71, 0.14], [0.03, 5.29, 9.7], [6.46, 3.09, 4.99], [3.33, 0.1, 5.44], [8.68, 4.61, 0.58], [8.65, 4.16, 5.59], [1.01, 3.14, 8.37], [1.97, 3.35, 0.19], [9.24, 3.91, 8.12], [10.19, 2.13, 6.28], [9.9, 0.97, 2.6], [7.22, 8.74, 4.82], [5.99, 8.58, 1.89], [0.07, 9.07, 9.88], [3.26, 3.5, 7.89], [6.52, 3.76, 0.59], [4.67, 5.87, 8.0], [6.4, 6.74, 3.57], [5.61, 6.85, 5.83], [9.81, 7.01, 1.36], [1.51, 7.29, 0.37], [7.39, 10.35, 2.93], [10.08, 2.55, 0.21], [4.15, 1.83, 3.92], [4.77, 9.12, 4.02], [2.66, 8.13, 8.78], [6.92, 8.53, 9.97], [5.51, 9.48, 6.35]], "Ta": [[4.71, 1.71, 6.83], [0.68, 4.7, 6.36], [4.31, 7.24, 0.1], [7.66, 2.03, 7.06], [4.24, 2.95, 1.42], [3.34, 8.01, 6.27], [2.28, 5.58, 8.88], [1.09, 0.83, 9.29]]}}, "density": {"method": "The volume that VASP's r²SCAN gave after the learned potential's quench.", "known_error": "Against 31 measured amorphous metals it was 3% high on average, and its root-mean-square error in a change was 9%.", "g_per_cm3": 8.58}}